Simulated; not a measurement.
{"material": "hydrogenated amorphous silicon, with 10% H", "defect": "B in place of Si", "method": "These results are calculated by density functional theory, in the hybrid HSE06 unless a key names another functional. The film is modelled by 6 periodic cells, with no surface, which were chosen from 20 for a low energy, a wide gap and few dangling bonds. First learned NEP potentials quenched them from the melt at about 20 K/ps and a chosen density, with springs against gas molecules, and the learned PET-MAD-S 1.6 annealed those. r²SCAN then aged each by keeping whichever of over 100 local disturbances lowered it, and r²SCAN+rVV10 relaxed it to zero stress. Plain r²SCAN then relaxed its atoms once more. Each site is a random Si atom of a cell. The film only relaxes about the defect, and isn't melted or annealed with it, so an impurity that was there during growth may be bonded otherwise. A plane-wave PAW code relaxed each charge at fixed volume and spin, first in r²SCAN (500 eV) from distorted starts and from the neighbouring charges' structures, and then in HSE06 (450 eV) from the best of those, at Γ. Spin–orbit coupling and zero-point motion are left out. Charged cells have Kumagai and Oba's correction, and vertical levels that of Gake et al., both in our own code, with the film's dielectric constants from perturbation theory in r²SCAN, at Γ in one to three of its cells.", "known_error": "The cell's size and the search weren't tested for this film. In oxides and nitrides each moved a site's level in HSE06 by about 0.2 eV. Three of its six cells have a three-fold Si of their own, and HSE06 gaps about 0.35 eV narrower. A state with no unpaired electron may hold its pair away from any added defect.", "check_against_measurements": "Only one quantity was checked in this film. In HSE06, the U of the dangling bond that an H vacancy leaves was 0.15 eV, with a standard deviation of 0.24 over four sites, against about 0.3 from spin resonance.", "definitions": "A level is the Fermi level at which two relaxed charges are equal in energy, whatever barrier lies between them. A vertical level keeps the atoms of its first charge, and has no attraction between electron and hole. Each method's edges are its own highest filled and lowest empty levels of the same cell with nothing added. They can be tail states, and they and the film's own traps can lie on the miscoordinated atoms that a fast quench leaves. U is the level at which a charge gains an electron less that at which it loses one. It is given only at sites where every carrier is on or beside the defect, and the spin on the B changes in both steps with no bond between anions made or broken, so its mean needn't be the difference of the mean levels. A carrier counts as spread if under about half of it lies in a sphere of 15 atoms' volume. So small a cell can't hold a shallow, hydrogen-like state. A state with no unpaired electron is spin-restricted. Each method has its own state of each charge, which is the lowest that it found, except that one with a spread carrier has to be 0.7 eV lower to count, and one with a carrier trapped elsewhere 0.5 eV. Charges that weren't tried can be lower, as the film itself can trap further carriers. A bond is any contact within 0.45 Å of the covalent radii's sum that no third atom bridges at over 80°. Formation energies have the Fermi level at the method's own valence edge, and exchange atoms with α-rhombohedral B and Si. They leave out what the glass itself gained, where undoing the defect shows a gain. An atom's spin or share is that in its Voronoi cell.", "charges_tried": ["0", "−1"], "site": "4 of 6", "place_angstrom": [4.06, 0.86, 1.24], "bonds_of_the_Si_that_was_there_in_r2scan": "Si at 2.33, Si at 2.34, Si at 2.40, Si at 2.40 Å", "the_host_cells_atoms_by_number_of_bonds_in_r2scan": {"H": {"1": 11, "2": 1}, "Si": {"3": 1, "4": 107}}, "structure_before_relaxing_made_from_the_r2scan_host": {"lattice_angstrom": [[13.581, -0.206, 0.248], [-0.207, 13.053, -0.14], [0.248, -0.138, 13.376]], "positions_angstrom": {"H1": [2.17, 3.39, 1.08], "H2": [5.77, 2.52, 12.48], "H3": [12.28, 5.28, 12.33], "H4": [12.05, 3.22, 13.26], "H5": [5.74, 3.23, 9.55], "H6": [14.15, -0.77, 11.15], "H7": [0.99, 3.42, 12.74], "H8": [5.94, 6.22, 11.55], "H9": [10.43, 5.16, 1.02], "H10": [8.73, 6.18, 11.32], "H11": [5.93, 4.33, 0.89], "H12": [11.37, 7.26, 12.55], "Si13": [7.59, 6.58, 8.43], "Si14": [2.72, 5.89, 11.9], "Si15": [2.34, 10.78, 8.8], "Si16": [9.58, 8.29, 5.12], "Si17": [10.47, 1.84, 9.21], "Si18": [8.35, 0.92, 6.34], "Si19": [11.95, 1.81, 3.54], "Si20": [11.71, 10.77, 2.85], "Si21": [4.75, 9.83, 0.87], "Si22": [0.21, 11.81, 2.13], "Si23": [5.7, 9.94, 6.68], "Si24": [9.87, 0.79, 2.88], "Si25": [13.63, 0.85, 2.16], "Si26": [2.68, 3.0, 4.03], "Si27": [4.67, 10.69, 8.64], "Si28": [2.03, 8.87, 12.68], "Si29": [3.86, 8.01, 2.1], "Si30": [6.72, 10.51, 2.04], "Si31": [1.88, 3.67, 11.56], "Si32": [0.34, 7.57, 2.32], "Si33": [9.17, 1.96, 12.79], "Si34": [-0.16, 11.93, 12.04], "Si35": [11.81, 4.16, 3.79], "Si36": [11.49, 11.51, 5.07], "Si37": [4.67, 7.91, 6.55], "Si38": [4.39, 9.03, 12.04], "Si39": [8.19, 4.11, 3.07], "Si40": [12.5, 0.18, 13.74], "Si41": [8.01, 9.64, 10.96], "Si42": [10.13, 5.25, 2.48], "Si43": [8.06, 6.68, 6.09], "Si44": [12.2, 11.51, 8.49], "Si45": [4.94, 1.28, 12.44], "Si46": [5.82, 6.94, 2.85], "Si47": [11.76, 8.56, 2.05], "Si48": [3.49, 1.24, 7.74], "Si49": [12.86, 10.42, 6.53], "Si50": [2.13, 8.8, 3.48], "Si51": [4.09, 4.81, 7.74], "Si52": [0.27, 3.99, 9.92], "Si53": [10.41, 1.86, 6.83], "Si54": [8.4, 12.63, 4.33], "Si55": [4.13, 2.96, 9.12], "Si56": [2.16, 11.14, 3.13], "Si57": [11.66, 10.28, 11.78], "Si58": [3.2, 1.82, 10.97], "Si59": [9.65, 11.39, 11.03], "Si60": [8.19, 2.1, 1.83], "Si61": [9.29, 10.64, 5.35], "Si62": [12.92, 6.66, 6.15], "Si63": [7.93, 10.28, 7.26], "Si64": [2.73, 12.19, 5.11], "Si65": [2.14, 2.15, 1.92], "Si66": [11.53, 8.44, 6.44], "Si67": [5.99, 1.26, 2.61], "Si68": [8.57, 4.48, 5.44], "Si69": [9.81, 7.54, 2.93], "Si70": [4.99, 3.13, 3.77], "Si71": [2.37, 1.36, 5.71], "Si72": [12.83, 5.73, 11.02], "Si73": [12.43, 1.98, 10.42], "Si74": [5.23, -0.26, 7.78], "Si75": [5.17, 6.72, 8.61], "Si76": [2.31, 5.3, 4.46], "Si77": [9.01, 5.41, 10.06], "Si78": [5.91, 6.49, 5.19], "Si79": [4.71, 6.88, 11.03], "Si80": [10.44, 12.11, 1.43], "Si81": [8.86, 3.09, 10.56], "Si82": [7.68, 8.29, 2.01], "Si83": [2.53, 8.63, 5.81], "Si84": [12.07, 0.77, 5.63], "Si85": [1.17, 11.13, 0.08], "Si86": [5.72, 10.48, 10.77], "Si87": [12.0, 5.0, 7.45], "Si88": [2.26, 0.14, 9.44], "Si89": [2.01, 5.26, 6.81], "Si90": [0.98, 8.79, 9.16], "Si91": [11.07, 8.55, 13.23], "Si92": [10.83, 8.21, 8.66], "Si93": [13.64, 0.37, 9.13], "Si94": [0.28, 1.62, 6.76], "Si95": [6.03, 4.7, 2.34], "Si96": [8.15, 12.44, 7.97], "Si97": [8.72, 8.93, 13.18], "Si98": [7.16, 2.62, 9.05], "Si99": [13.9, 3.66, 7.83], "Si100": [7.25, 3.0, 6.71], "Si101": [10.15, 12.52, 9.06], "Si102": [5.03, 11.83, 5.49], "Si103": [3.26, 11.65, 1.11], "Si104": [13.64, 5.63, 4.15], "Si105": [1.68, 10.7, 6.53], "Si106": [2.15, 7.15, 0.7], "Si107": [6.26, 12.27, 3.56], "Si108": [11.16, 6.03, 9.39], "Si109": [1.09, 7.43, 11.05], "Si110": [5.42, 4.19, 5.86], "Si111": [6.36, -0.34, 11.52], "Si112": [8.05, 12.92, -1.04], "Si113": [10.74, 3.93, 5.87], "Si114": [11.54, 1.96, 12.63], "Si115": [8.63, 11.18, 14.0], "Si116": [6.75, 0.4, 9.36], "Si117": [1.17, 7.41, 7.2], "Si118": [12.38, 9.54, 9.73], "Si119": [8.54, 8.68, 8.9], "B120": [4.06, 0.86, 1.24]}}, "gap_in_hse06_ev": 1.37, "gap_in_r2scan_ev": 0.99, "levels": [{"charges": "0/−1", "above_valence_edge_in_hse06_ev": 0.58, "below_conduction_edge_in_hse06_ev": 0.79, "above_valence_edge_in_r2scan_ev": 0.39, "notes_on_hse06": ["Here a carrier lies mainly on the film's atoms beyond the defect's first neighbours at charge 0, in a trap that the film has anyway or that the defect made."]}], "states_in_hse06": [{"charge": "0", "unpaired_electrons": 1, "carriers": "some trapped elsewhere in the film", "lowest_of_the_charges_tried_at_fermi_levels": "below 0.58 eV", "formation_energy_in_r2scan_ev": 0.59, "bonds_of_the_added_B": "Si at 2.03, Si at 2.05, Si at 2.10, Si at 2.13 Å", "atoms_with_most_spin": [{"atom": "Si76", "spin": 0.59, "from_the_added_atom_angstrom": 5.8, "bonds": "Si at 2.34, Si at 2.35, Si at 2.35 Å"}], "unpaired_electrons_tried_in_either_method": [1], "starts": {"HSE06": 3, "r²SCAN": 12}, "largest_force_ev_per_angstrom": 0.011, "relaxed_positions_of_atoms_that_moved_over_0.15_angstrom": {"H1": [2.35, 3.2, 0.99], "H2": [5.68, 2.41, 12.69], "Si26": [2.71, 2.86, 3.94], "Si45": [4.85, 1.16, 12.73], "Si65": [2.4, 1.93, 1.78], "Si67": [5.77, 1.19, 2.44], "Si76": [2.02, 5.02, 4.56], "Si103": [3.33, 11.86, 1.13]}}, {"charge": "−1", "unpaired_electrons": 0, "lowest_of_the_charges_tried_at_fermi_levels": "above 0.58 eV", "formation_energy_in_r2scan_ev": 0.99, "correction_included_in_hse06_ev": 0.15, "bonds_of_the_added_B": "Si at 2.03, Si at 2.05, Si at 2.10, Si at 2.13 Å", "unpaired_electrons_tried_in_either_method": [0], "starts": {"HSE06": 1, "r²SCAN": 10}, "largest_force_ev_per_angstrom": 0.037, "relaxed_positions_of_atoms_that_moved_over_0.15_angstrom": {"H1": [2.35, 3.2, 0.99], "H2": [5.68, 2.42, 12.7], "Si45": [4.84, 1.17, 12.74], "Si65": [2.41, 1.96, 1.83], "Si67": [5.77, 1.19, 2.45], "Si103": [3.33, 11.86, 1.14]}}], "converged_relaxations_on_16_vcpus": {"HSE06": {"count": 4, "median_seconds": 121, "longest_seconds": 124}, "r²SCAN": {"count": 22, "median_seconds": 29, "longest_seconds": 43}}}